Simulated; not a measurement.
{"formula": "Ba2Pd2Sn", "space_group": "Fdd2", "property": "optical response and colour of a metal", "method": {"name": "r²SCAN", "program": "dft", "known_error": "In our tests on 21 metals, its reflectance near 633 nm missed the measured one by 4 percentage points in the median, but by 19 to 28 in copper, TiN and AuAl₂, and in an earlier test by 38 in VN."}, "notes": ["The spectrum is that of independent particles, without local fields or spin–orbit coupling. The free electrons' damping isn't calculated, but taken as 0.1 eV. The transitions between bands are smeared by 0.1 eV, and their lifetimes, which would smooth peaks and dips, are left out.", "A reflectance is a flat surface's at normal incidence, and the colour is that of its mirror reflection in daylight. They and ε are means over polarisations. The film is free-standing and has that mean ε, and the sunlight is AM1.5G. The sphere is far smaller than the wavelength, and a value for a range is a mean over photon energy."], "caution": "Some of these results are doubtful; see the notes after them.", "values": {"unscreened_plasma_energy_of_free_electrons_eV": null, "polarisation_of_plasmon_and_onset": "none, as they are those of the mean ε", "lowest_plasmon_eV": null, "interband_onset_eV": null, "reflectance_percent": {"450 nm": 41, "550 nm": 49, "633 nm": 58, "650 nm": 58}, "permittivity_at_633_nm": {"ε1": -5.8, "ε2": 16}, "interband_ε2": {"0.5 eV": 20, "0.75 eV": 26, "1 eV": 31, "1.25 eV": 32, "1.5 eV": 33, "2 eV": 15, "3 eV": 9.2, "5 eV": 5.1}, "plasmonic_quality_−ε1/ε2_at_633_nm": 0.37, "colour_CIELAB": {"L*": 76, "a*": 3, "b*": 9, "C*": 9}, "sunlight_absorbed_by_an_opaque_piece_percent": 47, "daylight_through_a_10_nm_film_percent": 36, "width_of_hyperbolic_range_eV": 0.0, "absorption_of_a_small_sphere_in_water_um2_per_um3": {"400 to 700 nm": 23, "700 to 1350 nm": 4.0}, "mean_interband_ε2_from_800_to_2500_nm": 30}, "structure": {"cell": {"a": 11.088, "b": 16.568, "c": 6.209}, "sites": [["Ba", "16b", 0.0807, 0.2013, 0], ["Pd", "16b", 0.0878, 0.1258, 0.4996], ["Sn", "8a", 0, 0, 0.2612]], "relaxed_in": "r²SCAN", "starting_structure": "a calculated one, made by putting other elements into a structure from the Materials Project or the Crystallography Open Database and relaxing it with the learned potential PET-OMat"}, "ground_state": {"method": "r²SCAN", "program": "dft", "energy_above_hull_meV_per_atom": 0, "magnetic_order": "none"}, "notes_on_the_results": {"notes": ["In this method it is a semimetal, whose few free carriers depend on how the Fermi level is smeared. Their plasma energy comes out about 0.7 eV (0.6 along a, 0.9 along b and 0.6 along c), which is too rough to count as a value, and the plasmon gets none either.", "Up to 8 eV, the mean ε₂ of the transitions between bands has a local peak of 34 at 1.2 eV. It is already over 1 at 0.3 eV, the lowest energy that is looked at, so no onset is given.", "At 633 nm, by axis, ε is −3.6 + 15i along a, −12 + 18i along b and −2.0 + 14i along c. Depending on the polarisation, it reflects 54% along a, 67% along b and 51% along c, a contrast of 16 points.", "The absorption of a small sphere of it in water has no strong, clear peak between 0.5 and 5 eV, but rises to 101 μm² per μm³ by 5 eV. The sphere's plasmon needs ε₁ near −3.5 and a small ε₂.", "From 2.14 eV to 3.52 eV, ε₁ is negative for one polarisation and positive for another, and that is the widest of several such stretches. But to count as hyperbolic it has to be larger in size than ε₂ in both, and no such range is 0.05 eV wide. Within that stretch it comes nearest at 2.36 eV, where ε is −2.2 + 12i along a, −4.6 + 9.0i along b and 3.9 + 10i along c.", "The remaining notes are on the crystal's structure and ground state.", "Learned potentials relaxed some other structures of this formula and put them higher, and DFT didn't calculate them, so one may still be lower.", "The ground state's bands, in r²SCAN, touch or overlap only slightly, and that functional can close a real gap."]}, "run_times": {"this_property": ["r²SCAN single point with independent-particle optics (10 atoms, 240 k-points, 120-point k-mesh for the optics, 190 bands, k·p interpolation between the k-points): 2.9 min on 4 vCPUs (AMD EPYC)."]}}